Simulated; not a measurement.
{"reaction": "SiMe3(iBu) → SiMe3 + iBu", "what": "Loss of iBu from isobutyltrimethylsilane as a radical, in the gas", "ligands": {"Me": "methyl", "iBu": "isobutyl"}, "about": "Each species is calculated as one uncharged molecule in vacuum, in its lowest form found, whatever its form in a real solid, liquid or vapour. Molecules are chosen to fill series, and some have never been made.", "series": ["Loss of iBu from MMe3(iBu) as a radical, in the gas", "Loss of X from SiMe3X as a radical, in the gas", "Loss of iBu from Si(iBu)Z3 as a radical, in the gas"], "method": {"program": "The DFT code, in Gaussian basis sets, with all electrons and scalar relativity (X2C).", "structures": "Shapes, conformers and spins were searched with the learned potential OrbMol-v2. The lowest few of each spin were then relaxed in PBE0-D3(BJ), which also gave the harmonic vibrations. That used x2c-TZVPPall on C and H, and the energies' basis on other atoms.", "energies": "Single points on those structures, each with a search for lower electronic states, in x2c-TZVPPall (quadruple zeta from K on) with added diffuse functions, and with no counterpoise correction. Open shells are unrestricted, and so is a singlet where that lowers it. Each species has the spin that is lowest in ωB97M-V, which is the main method. ωB97M(2) is a double hybrid.", "CCSD(T)": "On restricted Hartree–Fock orbitals, in x2c-TZVPPall, plus MP2's change on going to x2c-QZVPPall with added diffuse functions. Hf to Hg instead have cc-pwCVTZ-PP and cc-pwCVQZ-PP, with core potentials. The valence is correlated, with any shells just under it, and the rest is frozen. It isn't extrapolated to a complete basis.", "thermal_terms": "An ideal gas at 1 bar, of rigid rotors with PBE0-D3(BJ)'s unscaled harmonic vibrations. The entropy of modes under about 100 cm⁻¹ is damped by Grimme's formula. Only one conformer counts, so entropies and free energies of floppy molecules are rough. All the methods share these terms, and the spin–orbit shift.", "charges_and_bond_orders": "Intrinsic charges and spin populations come from the DFT code's own form of intrinsic atomic orbitals, and bond orders are Wiberg–Mayer indices in similar orbitals.", "spin_orbit_coupling": "Only degenerate radicals' first-order lowering is counted, from their PBE0 orbitals, or for a free atom from the DFT code's built-in PBE atom."}, "check_against_measurements": "On 36 measured main-group bond enthalpies (nearly all to H, halogens or alkyls, and none of them to Ga or In), ωB97M-V is off by a mean of 10 kJ/mol (3.1%), and passes the marks that were set beforehand. Its changes between like molecules are 18% off, and 40 of the 40 clear ones have the right sign. The other methods' mean errors are PBE0-D3(BJ) 4.7% on 39, r²SCAN-D4 5.4% on 39, ωB97M(2) 3.3%, CCSD(T) 3.3% on 38. Cases that the two ωB97M functionals were probably fitted to don't count for those.", "check_of_the_search": "Of 139 random reactions that were searched again, with 2.5 times the effort and other random starts, 0 of 263 species and 2 of 32 saddles came out over 4 kJ/mol lower. The largest fall in a barrier was 41 kJ/mol (13%). The reaction enthalpies moved by a mean of 0.1 kJ/mol (0.04%). That leaves out 1 whose repeat hadn't ended.", "products_less_reactants": {"enthalpy_at_298_K_kJ_per_mol": {"ωB97M-V": 378.2, "PBE0-D3(BJ)": 352.3, "r²SCAN-D4": 335.8, "ωB97M(2)": 376.5, "CCSD(T)": 369.7}, "agreement": "The 5 values agree on its sign. They span 42 kJ/mol, or 11% of ωB97M-V's.", "its_parts_kJ_per_mol": {"ωB97M-V electronic energy": 392.5, "spin–orbit shift": 0.0, "PBE0-D3(BJ) zero-point energy": -17.4, "heating to 298 K": 3.1}, "PBE0-D3(BJ)_entropy_at_298_K_J_per_mol_K": 191, "ωB97M-V_Gibbs_energy_at_1_bar_kJ_per_mol": {"298 K": 321, "500 K": 281, "700 K": 241}, "D3(BJ)_dispersion's_part_of_PBE0's_value_kJ_per_mol": 16.9}, "the_broken_bond_in_PBE0-D3(BJ)": {"ligand": "iBu", "distances_Å": {"Si–C": 1.888}, "bond_order": 0.88, "relaxed_force_constant_N_per_m": 269, "ligand's_intrinsic_charge_e": -0.28, "ligand's_Bader_charge_e": -0.7, "electronic_energy_to_part_the_unrelaxed_fragments_kJ_per_mol": 407, "their_relaxation_afterwards_kJ_per_mol": {"the rest": -1, "the ligand": -40}}, "ceilings_on_the_rate": {"method": "A rough ceiling, as no path was searched: the equilibrium constant, times the rate at which the two products would rejoin if every collision of hard spheres 5 Å across did so, and at most kT/h. A barrier to rejoining, a change of spin or the need to line up makes the real rate lower, perhaps by powers of ten. It's the forward rate alone, in the high-pressure limit, so a small molecule at a reactor's pressure can be far slower, and a surface far faster. The rates aren't checked against measurements, and an error of 10 kJ/mol changes one 8-fold at 300 °C. The methods share their entropies, whose error can be tenfold too, and isn't in the spread.", "200 °C": {"log10_of_the_rate_per_s": {"ωB97M-V": -21.8, "PBE0-D3(BJ)": -18.9, "r²SCAN-D4": -17.1, "ωB97M(2)": -21.6, "CCSD(T)": -20.8}, "spread_across_methods_in_powers_of_ten": 4.7, "in_ωB97M-V": {"set_by": "the products' parting", "ΔH_kJ_per_mol": 378, "log10_of_the_prefactor_of_exp(−ΔH/RT)_per_s": 19.9}}, "300 °C": {"log10_of_the_rate_per_s": {"ωB97M-V": -14.5, "PBE0-D3(BJ)": -12.1, "r²SCAN-D4": -10.6, "ωB97M(2)": -14.3, "CCSD(T)": -13.7}, "spread_across_methods_in_powers_of_ten": 3.9, "in_ωB97M-V": {"set_by": "the products' parting", "ΔH_kJ_per_mol": 377, "log10_of_the_prefactor_of_exp(−ΔH/RT)_per_s": 19.9}}, "400 °C": {"log10_of_the_rate_per_s": {"ωB97M-V": -9.3, "PBE0-D3(BJ)": -7.3, "r²SCAN-D4": -6.0, "ωB97M(2)": -9.2, "CCSD(T)": -8.7}, "spread_across_methods_in_powers_of_ten": 3.3, "in_ωB97M-V": {"set_by": "the products' parting", "ΔH_kJ_per_mol": 376, "log10_of_the_prefactor_of_exp(−ΔH/RT)_per_s": 19.9}}}, "species": [{"species": "SiMe3(iBu)", "name": "isobutyltrimethylsilane", "formula": "C7H18Si", "spin": "singlet", "starts_relaxed": {"by the learned potential": 32, "by DFT, until clearly higher": 3}, "in_PBE0-D3(BJ)": {"bonds_to_the_centre": [{"ligand": "Me", "count": 3, "distances_Å": {"Si–C": 1.877}, "bond_order": 0.9, "relaxed_force_constant_N_per_m": 282, "ligand's_intrinsic_charge_e": -0.3}, {"ligand": "iBu", "count": 1, "distances_Å": {"Si–C": 1.888}, "bond_order": 0.88, "relaxed_force_constant_N_per_m": 269, "ligand's_intrinsic_charge_e": -0.28}], "angles_degrees": {"C–Si–C": [108, 109, 110, 112]}, "centre's_charge_e": {"intrinsic": 1.17, "Bader": 2.84}, "dipole_moment_D": 0.09, "highest_filled_level_eV": -7.78, "orbital_gap_eV": 7.53, "zero_point_energy_kJ_per_mol": 611.0, "entropy_at_298_K_J_per_mol_K": 459, "strongest_harmonic_infrared_bands_[cm⁻¹,km/mol]": [[856, 165], [876, 134], [1272, 87], [3110, 63], [3120, 79]], "atoms_Å": "Si 0.000 0.000 0.000; C -0.043 -0.141 1.871; H 0.914 0.148 2.311; H -0.814 0.507 2.295; H -0.260 -1.165 2.185; C 0.451 1.769 -0.438; H -0.310 2.464 -0.074; H 1.400 2.045 0.028; H 0.552 1.921 -1.514; C 1.298 -1.172 -0.681; H 2.283 -0.942 -0.267; H 1.372 -1.105 -1.768; H 1.064 -2.208 -0.426; C -3.240 -1.429 -2.398; C -1.824 -0.957 -2.097; C -1.401 0.113 -3.093; C -1.707 -0.478 -0.649; H -3.549 -2.220 -1.711; H -3.949 -0.602 -2.292; H -3.326 -1.812 -3.418; H -1.153 -1.815 -2.224; H -1.532 -0.233 -4.120; H -2.004 1.017 -2.965; H -0.354 0.394 -2.969; H -2.080 -1.267 0.014; H -2.382 0.374 -0.496"}}, {"species": "SiMe3", "name": "trimethylsilicon", "formula": "C3H9Si", "spin": "doublet", "⟨S²⟩_in_ωB97M-V": 0.751, "starts_relaxed": {"by the learned potential": 16, "by DFT, until clearly higher": 1}, "in_PBE0-D3(BJ)": {"bonds_to_the_centre": [{"ligand": "Me", "count": 3, "distances_Å": {"Si–C": 1.879}, "bond_order": 0.93, "relaxed_force_constant_N_per_m": 273, "ligand's_intrinsic_charge_e": -0.28}], "angles_degrees": {"C–Si–C": [110]}, "centre's_charge_e": {"intrinsic": 0.85, "Bader": 2.1}, "centre's_intrinsic_spin_population": 0.89, "dipole_moment_D": 0.73, "highest_filled_level_eV": -5.2, "orbital_gap_eV": 3.71, "zero_point_energy_kJ_per_mol": 287.4, "entropy_at_298_K_J_per_mol_K": 337, "strongest_harmonic_infrared_bands_[cm⁻¹,km/mol]": [[725, 30], [860, 192], [1261, 46], [3029, 30], [3112, 22]], "atoms_Å": "Si 0.000 0.000 0.000; C 0.054 0.152 1.872; H -0.564 -0.611 2.349; H 1.072 0.048 2.250; H -0.323 1.133 2.182; C 1.090 1.308 -0.794; H 0.731 2.309 -0.529; H 1.080 1.225 -1.882; H 2.124 1.222 -0.457; C -1.767 0.159 -0.618; H -2.412 -0.603 -0.177; H -2.173 1.140 -0.350; H -1.819 0.059 -1.704"}}, {"species": "iBu", "name": "isobutyl radical", "formula": "C4H9", "smiles": "[CH2]C(C)C", "spin": "doublet", "⟨S²⟩_in_ωB97M-V": 0.753}], "run_times": ["search over shapes, conformers and spins, with the learned potential OrbMol-v2, 3 runs (13 to 26 atoms): 18 to 87 s each on 4 vCPUs (AMD EPYC).", "PBE0-D3(BJ) relaxations and vibrations, in the DFT code (26 atoms): 148 s on 8 vCPUs (AMD EPYC).", "single points in four functionals, with PBE0's charges and bond orders, in the DFT code (26 atoms): 103 s on 8 vCPUs (AMD EPYC).", "PBE0-D3(BJ) relaxations and vibrations, in the DFT code, 2 runs (13 atoms): 30 to 43 s each on 4 vCPUs (AMD EPYC).", "single points in four functionals, with PBE0's charges and bond orders, in the DFT code, 2 runs (13 atoms): 35 to 47 s each on 4 vCPUs (AMD EPYC).", "CCSD(T) in a triple-zeta basis, and MP2 in a quadruple-zeta one, in the DFT code (26 atoms): 438 s on 32 vCPUs (AMD EPYC).", "CCSD(T) in a triple-zeta basis, and MP2 in a quadruple-zeta one, in the DFT code (13 atoms): 43 s on 16 vCPUs (AMD EPYC).", "CCSD(T) in a triple-zeta basis, and MP2 in a quadruple-zeta one, in the DFT code (13 atoms): 80 s on 8 vCPUs (AMD EPYC).", "PBE0-D3(BJ) single points of the two unrelaxed fragments, in the DFT code (13 atoms): 6 s on 8 vCPUs (AMD EPYC)."]}